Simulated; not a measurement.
{"formula": "Ca(AsF6)2", "space_group": "I-42d", "property": "electronic permittivity and Born charges", "method": {"name": "HSE06 perturbation theory, with the ions held, on the structure from r²SCAN", "program": "dft", "known_error": "In our tests of HSE06 on 19 crystals without moments, the electronic permittivity was typically 2% from the measured one, and at worst 35% too low."}, "notes": ["The indices and the reflectance, at normal incidence, hold well below the gap and above the vibrations, and the polarisability is by Clausius and Mossotti's relation. A single permittivity is a mean over directions, and the single index and the reflectance follow from the mean electronic permittivity. The principal indices are listed lowest first, and the birefringence is their spread.", "Tensors have x along a and y in the plane of a and b, and a Born tensor is that of the atom at its site's listed position, with a row for each direction of the field. An element's sites are numbered in the structure's order.", "The structure's stability wasn't tested in HSE06.", "The remaining notes are on the crystal's structure and ground state.", "The gap of a halide in r²SCAN is typically 25 to 35% too narrow, by our tests."], "caution": "The crystal's structure or ground state is in some doubt; see the notes after the results.", "structure": {"cell": {"a": 7.779, "c": 15.618}, "sites": [["Ca", "4a", 0, 0, 0], ["As", "8c", 0, 0, 0.2197], ["F", "16e", 0.0413, 0.1459, 0.8643], ["F", "16e", 0.0454, 0.1538, 0.7069], ["F", "16e", 0.063, 0.2186, 0.2165]], "relaxed_in": "r²SCAN", "starting_structure": "a guess, made by putting other elements into another crystal's structure, and relaxing or resizing it with learned potentials"}, "values": {"electronic_permittivity": 1.79, "refractive_index": 1.34, "principal_refractive_indices": [1.331, 1.331, 1.349], "birefringence": 0.017, "reflectance_below_the_gap": 0.021, "electronic_polarisability_Å3_per_formula_unit": 11.7, "electronic_permittivity_tensor": [[1.77, 0, 0], [0, 1.77, 0], [0, 0, 1.82]], "born_charges_e": [{"site": "Ca", "mean": 2.4, "tensor": [[2.31, -0.13, 0], [0.13, 2.31, 0], [0, 0, 2.59]]}, {"site": "As", "mean": 3.88, "tensor": [[3.3, -0.01, 0], [0.21, 4.44, 0], [0, 0, 3.89]]}, {"site": "F1", "mean": -0.85, "tensor": [[-0.64, -0.05, -0.05], [-0.07, -0.72, -0.21], [-0.05, -0.19, -1.2]]}, {"site": "F2", "mean": -0.72, "tensor": [[-0.66, -0.06, 0.08], [-0.08, -0.73, 0.23], [0.08, 0.23, -0.77]]}, {"site": "F3", "mean": -0.97, "tensor": [[-0.55, -0.13, 0], [-0.14, -1.73, -0.08], [-0.01, -0.12, -0.63]]}]}, "ground_state": {"method": "r²SCAN", "program": "dft", "energy_above_hull_meV_per_atom": 0, "magnetic_order": "none"}, "notes_on_the_results": {"notes": ["The remaining notes are on the crystal's structure and ground state.", "Learned potentials relaxed some other structures of this formula and put them higher, and DFT didn't calculate them, so one may still be lower."]}, "run_times": {"this_property": ["HSE06 single point (30 atoms, 9 k-points): 26 s on 16 vCPUs (Intel Xeon).", "HSE06 DFPT permittivity and Born charges with their ground state (30 atoms, 9 k-points, further k-points of its own for the field's response): 60 s on 32 vCPUs (Intel Xeon).", "Together these used 39 vCPU-minutes."]}}